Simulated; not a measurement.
{"formula": "MgMn2Ge4O12", "space_group": "C2", "property": "dielectric response", "method": {"name": "r²SCAN+U (U = 1.7 eV on Mn) finite displacements for the vibrations and the Born charges, by forces and Berry phases, and HSE06 perturbation theory for the electronic permittivity, at 0 K, in its magnetic order", "program": "dft", "known_error": "In our tests of this method on magnetic insulators in which HSE06 gave a value, most of them with a U, the electronic permittivity was typically 5% from the measured one (12 crystals, whose mean errors reached 10%), and the static one typically 7% (15, many measured at room temperature, whose mean errors reached 21%)."}, "notes": ["Perturbation theory here doesn't take r²SCAN with spin, so the electronic permittivity is HSE06's, on the same structure.", "The indices and the reflectance, at normal incidence, hold well below the gap and above the vibrations, and the polarisability is by Clausius and Mossotti's relation. A single permittivity is a mean over directions, and the single index and the reflectance follow from the mean electronic permittivity. The principal indices are listed lowest first, and the birefringence is their spread.", "Tensors have x along a and y in the plane of a and b, and a Born tensor is that of the atom at its site's listed position, with a row for each direction of the field. An element's sites are numbered in the structure's order.", "The listed frequencies are harmonic, at Γ and transverse, with each degenerate set given once. Stability away from Γ wasn't calculated.", "The static permittivity is for a cell that keeps its shape, so it leaves out any part from a piezoelectric strain.", "The remaining notes are on the crystal's structure and ground state.", "In our tests on oxides, the gap in r²SCAN with a U missed measured ones by 0.5 eV on average, and was about as often too wide as too narrow.", "r²SCAN+U can choose the wrong magnetic order, or give one to a crystal that really has none."], "caution": "Some of these results are doubtful; see the notes after them.", "structure": {"cell": {"a": 9.841, "b": 8.628, "c": 5.644, "beta": 108.42}, "sites": [["Mg", "2a", 0, -0.0014, 0], ["Mn", "2a", 0, 0.3647, 0], ["Mn", "2b", 0, 0.1934, 0.5], ["Ge", "4c", 0.1993, 0.6846, 0.9763], ["Ge", "4c", 0.2041, 0.8681, 0.4884], ["O", "4c", 0.1106, 0.3543, 0.4105], ["O", "4c", 0.112, 0.185, 0.9217], ["O", "4c", 0.121, 0.0473, 0.4079], ["O", "4c", 0.1259, 0.7736, 0.6866], ["O", "4c", 0.1332, 0.8041, 0.1703], ["O", "4c", 0.1492, 0.4954, 0.9884]], "relaxed_in": "r²SCAN+U (U = 1.7 eV on Mn)", "starting_structure": "a calculated one from the Materials Project"}, "values": {"static_permittivity": 9.82, "electronic_permittivity": 3.54, "ionic_permittivity": 6.28, "refractive_index": 1.88, "principal_refractive_indices": [1.802, 1.907, 1.932], "birefringence": 0.129, "reflectance_below_the_gap": 0.094, "electronic_polarisability_Å3_per_formula_unit": 24.9, "static_permittivity_tensor": [[8.68, 0, 0.27], [0, 8.49, 0], [0.27, 0, 12.3]], "electronic_permittivity_tensor": [[3.72, 0, -0.08], [0, 3.64, 0], [-0.08, 0, 3.26]], "born_charges_e": [{"site": "Mg", "mean": 2.25, "tensor": [[2.06, 0, 0.01], [0, 2.38, 0], [0.23, 0, 2.3]]}, {"site": "Mn1", "mean": 3.37, "tensor": [[3.72, 0, -0.14], [0, 3.59, 0], [0.12, 0, 2.8]]}, {"site": "Mn2", "mean": 3.31, "tensor": [[3.77, 0, -0.69], [0, 3.49, 0], [-0.48, 0, 2.66]]}, {"site": "Ge1", "mean": 3.64, "tensor": [[3.56, 0.87, -0.24], [0.39, 3.96, -0.01], [-0.2, 0.08, 3.39]]}, {"site": "Ge2", "mean": 3.67, "tensor": [[3.78, -0.66, 0.28], [-0.65, 3.44, -0.37], [-0.27, -0.19, 3.79]]}, {"site": "O1", "mean": -1.92, "tensor": [[-2.48, -0.85, -0.17], [-0.89, -1.54, 0.19], [0.01, 0.22, -1.74]]}, {"site": "O2", "mean": -2.03, "tensor": [[-2.4, 0.51, -0.19], [0.59, -1.92, -0.15], [-0.1, -0.15, -1.77]]}, {"site": "O3", "mean": -1.98, "tensor": [[-1.91, 1.1, 0.01], [1.1, -2.54, 0.06], [0.06, -0.1, -1.49]]}, {"site": "O4", "mean": -1.86, "tensor": [[-1.59, -0.22, 0.42], [-0.17, -1.59, 0.71], [0.4, 0.8, -2.4]]}, {"site": "O5", "mean": -1.98, "tensor": [[-1.63, 0.41, 0.22], [0.39, -1.81, -0.63], [0.23, -0.62, -2.51]]}, {"site": "O6", "mean": -2.0, "tensor": [[-2.11, -1.41, 0.08], [-1.16, -2.72, 0.15], [-0.07, -0.07, -1.15]]}], "infrared_active_frequencies_cm-1": [91, 99, 104, 115, 136, 156, 158, 172, 178, 186, 189, 203, 210, 220, 226, 229, 231, 251, 257, 269, 273, 295, 301, 310, 315, 344, 346, 372, 382, 387, 389, 408, 420, 426, 449, 469, 487, 493, 503, 524, 539, 561, 713, 749, 750, 771, 774, 809, 831, 847, 852, 895, 923, 925], "permittivity_that_each_adds": [0.11, 0.1, 0.3, 0.06, 0.1, 0.72, 0.03, 0.0, 0.07, 0.06, 0.02, 0.22, 0.18, 0.01, 0.08, 0.32, 0.17, 0.01, 0.06, 0.01, 0.67, 0.01, 0.01, 0.46, 0.1, 0.09, 0.0, 0.04, 0.08, 0.06, 0.14, 0.13, 0.03, 0.13, 0.18, 0.04, 0.07, 0.29, 0.12, 0.05, 0.0, 0.0, 0.27, 0.0, 0.1, 0.09, 0.12, 0.03, 0.13, 0.04, 0.11, 0.03, 0.01, 0.01], "other_optical_frequencies_cm-1": [], "highest_polar_longitudinal_frequency_cm-1": 963}, "ground_state": {"method": "r²SCAN+U", "program": "dft", "energy_above_hull_meV_per_atom": 65, "magnetic_order": "ferromagnetic", "kind_of_order_is_decided_in_this_method": false}, "notes_on_the_results": {"notes": ["Of the 6.28 that the ions add to the mean permittivity, 0.72 comes from the vibration at 156 cm⁻¹ (kinetic energy 35% O, 31% Ge and 24% Mg) and 0.67 from that at 273 cm⁻¹ (76% O and 14% Ge). The lowest vibration that adds 0.1 or more is at 91 cm⁻¹ (72% O, 15% Mn and 11% Ge), and adds 0.11. The polar vibrations' mean frequency, weighted by what each adds and taken over inverse squares, is 210 cm⁻¹.", "The lowest optical vibration's kinetic energy is 72% O, 15% Mn and 11% Ge, and the highest one's 96% O.", "Where the gap without exact exchange is narrow or closed, as it is here, HSE06's electronic permittivity can be far off.", "For comparison, the crystal was relaxed again and calculated wholly in PBEsol, with a U of 3.9 eV on Mn. Its volume there is 0.4% larger. Its gap on the k-mesh is then 0.94 eV. That gives a mean electronic permittivity of 4.30 and a static one of 11.0, with the lowest vibration at 85 cm⁻¹. That relaxation, and any run in PBEsol with phonons or Berry phases, count in this record's times, but not in its values.", "The remaining notes are on the crystal's structure and ground state.", "The magnetic order is undecided, since the lowest states are too close to rank with confidence.", "The gap depends on the order: in r²SCAN+U and on the same k-points, another state, with opposed spins and no net moment, has a gap that is 0.07 eV wider."]}, "run_times": {"this_property": ["r²SCAN+U finite-difference Γ-point phonons with their ground state (19 atoms, 96 k-points, spin-polarised): 19 min on 16 vCPUs (Intel Xeon).", "r²SCAN+U single point with Berry-phase polarisation, 58 runs (19 atoms, 252 k-points, spin-polarised): 32 s to 2.1 min each on 16 vCPUs, summing to 78 min.", "HSE06 single point (19 atoms, 36 k-points, spin-polarised): 5.4 min on 16 vCPUs (Intel Xeon).", "HSE06 DFPT permittivity and Born charges with their ground state (19 atoms, 36 k-points, further k-points of its own for the field's response, spin-polarised): 8.3 min on 32 vCPUs (Intel Xeon).", "PBEsol+U single point, 4 runs (19 atoms, spin-polarised): from 18 s (30 k-points, light settings) to 54 s (45 k-points) on 4 vCPUs (Intel Xeon), summing to 2.2 min.", "PBEsol+U single point, 2 runs (19 atoms, spin-polarised): 41 s (240 k-points) and 44 s (175 k-points) on 16 vCPUs (Intel Xeon).", "PBEsol+U search for the lowest filling of the orbitals, 2 runs (19 atoms, 12 k-points, spin-polarised, light settings): 15 to 34 s each on 4 vCPUs (Intel Xeon).", "PBEsol+U relaxation, 2 runs (19 atoms, spin-polarised): 10 s (75 k-points, 2 steps) and 38 s (45 k-points, 7 steps) on 16 vCPUs.", "PBEsol+U single point with band energies, 3 runs (19 atoms, 175 k-points, spin-polarised): from 31 s (bands at 15 k-points) to 80 s (bands at 174 k-points) on 16 vCPUs (Intel Xeon), summing to 2.6 min.", "PBEsol+U DFPT Γ-point phonons, permittivity and Born charges with their ground state (19 atoms, 96 k-points, further k-points of its own for the field's response, spin-polarised): 5.4 min on 16 vCPUs (Intel Xeon).", "Together these used 35 vCPU-hours."]}}